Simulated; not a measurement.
{"material": "RuGa on AlGaAs₂(110)", "family": "metallic compounds on III–V and II–VI semiconductors", "design": {"semiconductor": "AlGaAs2", "face": "(110)", "contact": "RuGa"}, "name": "RuGa on AlGaAs₂(110)", "semiconductor": "AlGaAs2", "semiconductor_face": "(110)", "contact": "RuGa", "contact_structure": "relaxed from COD 1523920", "contact_space_group": "Pm-3m", "spin": "none, so any magnetic order is left out", "terminating_element": null, "segregated_element": null, "method": "Periodic cells of alternating semiconductor and contact, each with two interfaces and its own orientation of the contact, which takes the strain. The learned potential PET-MAD chose each cell's endings and arrangement. Our DFT code then relaxed all but the semiconductor's middle in r²SCAN (PAW, 480 eV). A barrier joins r²SCAN's Fermi level to the bulk's HSE06 band edges through the electrostatic potential in that middle, with spin–orbit coupling in the valence edge. It and the interface energy are means of the cell's two interfaces. The interface energy is against the bulk semiconductor and the strained contact, whose strain energy is the learned potential's, at the chemical potentials given, which are in the middle of any range that is left free, and against the pure element for any added atoms. That with no reservoir has each cell at the potentials that favour it least, of those that the two crystals allow with the difference between the two mixed elements held as given. A relaxation has settled once its forces are under 0.12 eV/Å and the next step promises under 0.03 eV, or once they are under 0.35 eV/Å and two steps have gained under 0.03 eV.", "check_against_measurements": {"summary": "This method failed its comparison with measurements on such contacts. Against 47 published barriers of cleanly laid contacts on III–V crystals, nearly all pure metals and two on an antimony-covered face, it was 0.30 eV off (root mean square), and 0.19 eV too low on average. The difference between two contacts on one crystal was 0.22 eV off, which is worse than the 0.17 eV of predicting none, though the difference between two semiconductors under one metal did beat that. These compounds, the ordered alloys and interface energies are unchecked. So these values are this method's, and aren't known to be a real contact's.", "properties": {}}, "notes": ["with one cell, the barrier is that of the arrangement found, and another search could give a different one", "arsenic's chemical potential is against its layers as r²SCAN relaxed them, which lie much further apart than in grey arsenic", "every interface is clean and at 0 K; the search lets the outer 3 to 4 Å of each crystal mix, which for a reactive metal can take up most or all of the contact, as that may be only 11 Å thick", "the search is short and can miss the lowest arrangement, and the barriers have no image lowering or band bending", "the k-mesh is shifted to leave out the zone's centre, so states at a band's very edge aren't sampled; a negative barrier means that the Fermi level lies in the band, and its size is rough", "VASP supplied the band edges' small steps from the k-mesh to the true extrema, and the spin–orbit shift", "the two mixed elements' chemical potentials differ as the energies of formation of AlAs and GaAs do, or as nearly as the contact allows", "AlGaAs₂ is an ordered crystal, which stands for the alloy with equal parts", "a parent compound's calculated gap is 0.2 to 0.4 eV too narrow, so this crystal's is probably narrower than the real alloy's"], "electron_barrier_eV": 0.96, "hole_barrier_eV": 0.78, "hse06_band_gap_eV": 1.74, "interface_energy_J_per_m2": 0.89, "interface_energy_with_no_reservoir_J_per_m2": 1.05, "values_are": "means over the cells", "cells_without_a_result": 0, "barrier_standard_error_eV": 0.3, "barrier_standard_error_is": "from the difference between a cell's two interfaces", "chemical_potentials_against_the_elements_eV": {"Al": -0.67, "Ga": -0.32, "As": -0.57, "Ru": -0.32}, "cells": [{"contact_face": "(100)", "contact_strains_percent": [0.4, -5.5], "area_angstrom2": 68.3, "formula": "Al22As42Ga62Ru38", "electron_barrier_eV": 0.96, "hole_barrier_eV": 0.78, "interface_energy_J_per_m2": 0.89, "rough_electron_barriers_at_the_semiconductors_upper_and_lower_faces_from_the_field_in_its_middle_eV": [0.67, 1.26], "k_mesh": [6, 2, 1], "largest_force_eV_per_angstrom": 0.103, "relaxation_settled": true, "thickest_mixed_layer_angstrom": 0.0, "contact_atoms": 78, "contact_atoms_over_3.6_angstrom_from_the_semiconductors": 56, "structure_from_the_learned_potential": {"lattice_angstrom": [[0.0, 5.667, 0.0], [-12.044, 0.0, 0.0], [5.001, -0.16, 44.125]], "species": ["Ga", "Ga", "Ga", "Ga", "Ga", "Ga", "Ga", "Ga", "Ru", "Ru", "Ru", "Ru", "Ru", "Ru", "Ru", "Ru", "Ga", "Ga", "Ga", "Ga", "Ga", "Ga", "Ga", "Ga", "As", "Ga", "As", "As", "Ga", "Ga", "Al", "Al", "Al", "As", "As", "As", "As", "As", "As", "Ga", "Ga", "Ga", "Al", "Al", "Al", "As", "As", "As", "Ga", "As", "Ga", "As", "Ga", "As", "Al", "Al", "Al", "As", "As", "As", "Ga", "As", "Ga", "As", "Ga", "As", "Al", "Al", "Al", "As", "As", "As", "Ga", "As", "Ga", "As", "Ga", "As", "Al", "Al", "Al", "As", "As", "As", "Ga", "As", "Ga", "As", "Ga", "As", "As", "As", "As", "Al", "Al", "Al", "Ga", "Ga", "Ga", "As", "As", "As", "As", "As", "As", "Al", "Al", "Al", "Al", "Ga", "Ru", "Ru", "Ru", "Ru", "Ru", "Ru", "Ga", "Ga", "Ga", "Ga", "Ga", "Ga", "Ga", "Ga", "Ru", "Ru", "Ru", "Ru", "Ru", "Ru", "Ru", "Ru", "Ga", "Ga", "Ga", "Ga", "Ga", "Ga", "Ga", "Ga", "Ru", "Ru", "Ru", "Ru", "Ru", "Ru", "Ru", "Ru", "Ga", "Ga", "Ga", "Ga", "Ga", "Ga", "Ga", "Ga", "Ru", "Ru", "Ru", "Ru", "Ru", "Ru", "Ru", "Ru"], "cartesian_positions_angstrom": [[-8.02, 4.828, -19.533], [-4.991, 4.818, -19.529], [-11.015, 2.004, -19.529], [-5.028, 2.003, -19.534], [-11.053, 4.818, -19.523], [-2.0, 1.99, -19.512], [-8.02, 2.002, -19.511], [-2.001, 4.82, -19.489], [-6.496, 0.556, -18.005], [-9.548, 0.556, -18.004], [-3.542, 0.601, -17.981], [-0.461, 0.602, -17.975], [-6.503, 3.458, -17.952], [-9.538, 3.458, -17.951], [-0.475, 3.366, -17.926], [-3.526, 3.364, -17.931], [-2.005, 4.848, -16.636], [-8.022, 1.98, -16.631], [-5.12, 2.003, -16.409], [-10.926, 2.004, -16.411], [-2.004, 1.996, -16.396], [-8.023, 4.82, -16.376], [-11.108, 4.808, -16.358], [-4.937, 4.808, -16.359], [-1.998, 1.203, -14.066], [-8.02, 5.746, -14.097], [-5.97, 1.546, -14.047], [-10.067, 1.551, -14.048], [-11.89, 5.54, -14.055], [-4.149, 5.533, -14.056], [-2.002, 2.752, -12.112], [-6.027, 2.895, -12.032], [-10.022, 2.896, -12.031], [-8.024, 4.324, -12.066], [-0.018, 4.205, -12.021], [-3.986, 4.203, -12.018], [-6.018, 1.427, -10.05], [-10.03, 1.427, -10.05], [-2.001, 1.42, -10.044], [-0.002, 5.663, -10.04], [-4.003, 5.665, -10.039], [-8.024, 5.678, -10.027], [-10.037, 2.827, -8.034], [-6.019, 2.828, -8.034], [-2.006, 2.834, -8.034], [-12.04, 4.242, -8.026], [-8.028, 4.238, -8.028], [-4.015, 4.242, -8.027], [-8.029, 0.0, -6.022], [-10.037, 1.422, -6.022], [-4.015, 0.0, -6.022], [-6.022, 1.422, -6.022], [0.0, 0.0, -6.022], [-2.007, 1.422, -6.022], [-10.037, 2.833, -4.015], [-6.022, 2.833, -4.015], [-2.007, 2.833, -4.015], [-8.029, 4.245, -4.015], [-4.015, 4.245, -4.015], [0.0, 4.245, -4.015], [-8.029, 0.0, -2.007], [-10.037, 1.422, -2.007], [-4.015, 0.0, -2.007], [-6.022, 1.422, -2.007], [0.0, 0.0, -2.007], [-2.007, 1.422, -2.007], [-10.037, 2.833, 0.0], [-6.022, 2.833, 0.0], [-2.007, 2.833, 0.0], [-8.029, 4.245, 0.0], [-4.015, 4.245, 0.0], [0.0, 4.245, 0.0], [-8.029, 0.0, 2.007], [-10.037, 1.422, 2.007], [-4.015, 0.0, 2.007], [-6.022, 1.422, 2.007], [0.0, 0.0, 2.007], [-2.007, 1.422, 2.007], [-10.037, 2.833, 4.015], [-6.022, 2.833, 4.015], [-2.007, 2.833, 4.015], [-8.029, 4.245, 4.015], [-4.015, 4.245, 4.015], [0.0, 4.245, 4.015], [-8.029, 0.0, 6.022], [-10.037, 1.422, 6.022], [-4.015, 0.0, 6.022], [-6.022, 1.422, 6.022], [0.0, 0.0, 6.022], [-2.007, 1.422, 6.022], [-4.023, 4.198, 8.012], [-8.029, 4.198, 8.012], [-12.048, 4.29, 8.046], [-2.0, 2.865, 8.003], [-10.053, 2.865, 8.003], [-6.026, 2.766, 8.072], [-3.882, 5.653, 9.956], [-8.167, 5.652, 9.958], [-12.047, 5.758, 10.025], [-6.024, 1.259, 10.053], [-2.016, 1.585, 10.08], [-10.034, 1.586, 10.08], [-12.047, 4.614, 12.26], [-8.862, 4.744, 12.275], [-3.189, 4.745, 12.274], [-6.026, 1.883, 12.444], [-2.857, 1.917, 12.481], [-9.195, 1.918, 12.482], [-6.025, 4.74, 12.59], [-12.049, 2.034, 12.762], [-1.466, 5.898, 13.748], [-10.581, 5.897, 13.75], [-4.433, 3.286, 13.801], [-7.618, 3.285, 13.803], [-4.432, 0.456, 13.869], [-7.619, 0.455, 13.874], [-2.955, 1.864, 15.393], [-9.101, 1.864, 15.393], [-6.027, 1.85, 15.403], [-6.027, 4.695, 15.402], [-12.049, 4.619, 15.452], [-12.051, 1.783, 15.462], [-2.992, 4.635, 15.439], [-9.063, 4.636, 15.44], [-4.524, 3.25, 16.912], [-7.534, 3.249, 16.914], [-1.536, 0.412, 16.918], [-10.521, 0.412, 16.92], [-10.566, 3.243, 16.948], [-1.491, 3.244, 16.948], [-4.533, 0.428, 16.946], [-7.525, 0.427, 16.948], [-9.032, 1.833, 18.475], [-6.031, 1.84, 18.473], [-3.026, 1.833, 18.473], [-12.05, 1.814, 18.482], [-9.029, 4.664, 18.476], [-6.03, 4.664, 18.467], [-3.03, 4.665, 18.474], [-12.05, 4.681, 18.481], [-7.533, 0.416, 20.012], [-4.53, 0.418, 20.008], [-1.519, 0.416, 19.998], [-10.54, 0.415, 20.002], [-7.534, 3.25, 20.009], [-4.528, 3.25, 20.005], [-1.513, 3.249, 20.007], [-10.545, 3.249, 20.011], [-9.039, 1.832, 21.54], [-6.035, 1.834, 21.546], [-3.023, 1.833, 21.536], [-12.048, 1.831, 21.538], [-9.039, 4.666, 21.542], [-6.032, 4.666, 21.546], [-3.023, 4.667, 21.533], [-12.051, 4.667, 21.539], [-7.541, 0.415, 23.08], [-4.526, 0.418, 23.069], [-1.517, 0.418, 23.061], [-10.544, 0.414, 23.073], [-7.543, 3.25, 23.086], [-4.523, 3.251, 23.075], [-1.518, 3.251, 23.07], [-10.542, 3.25, 23.082]]}, "structure_relaxed_in_r2scan": {"lattice_angstrom": [[0.0, 5.667, 0.0], [-12.044, 0.0, 0.0], [5.001, -0.145, 44.28]], "species": ["Ga", "Ga", "Ga", "Ga", "Ga", "Ga", "Ga", "Ga", "Ru", "Ru", "Ru", "Ru", "Ru", "Ru", "Ru", "Ru", "Ga", "Ga", "Ga", "Ga", "Ga", "Ga", "Ga", "Ga", "As", "Ga", "As", "As", "Ga", "Ga", "Al", "Al", "Al", "As", "As", "As", "As", "As", "As", "Ga", "Ga", "Ga", "Al", "Al", "Al", "As", "As", "As", "Ga", "As", "Ga", "As", "Ga", "As", "Al", "Al", "Al", "As", "As", "As", "Ga", "As", "Ga", "As", "Ga", "As", "Al", "Al", "Al", "As", "As", "As", "Ga", "As", "Ga", "As", "Ga", "As", "Al", "Al", "Al", "As", "As", "As", "Ga", "As", "Ga", "As", "Ga", "As", "As", "As", "As", "Al", "Al", "Al", "Ga", "Ga", "Ga", "As", "As", "As", "As", "As", "As", "Al", "Al", "Al", "Al", "Ga", "Ru", "Ru", "Ru", "Ru", "Ru", "Ru", "Ga", "Ga", "Ga", "Ga", "Ga", "Ga", "Ga", "Ga", "Ru", "Ru", "Ru", "Ru", "Ru", "Ru", "Ru", "Ru", "Ga", "Ga", "Ga", "Ga", "Ga", "Ga", "Ga", "Ga", "Ru", "Ru", "Ru", "Ru", "Ru", "Ru", "Ru", "Ru", "Ga", "Ga", "Ga", "Ga", "Ga", "Ga", "Ga", "Ga", "Ru", "Ru", "Ru", "Ru", "Ru", "Ru", "Ru", "Ru"], "cartesian_positions_angstrom": [[-8.024, 4.803, -19.557], [-4.995, 4.686, -19.592], [-11.006, 2.121, -19.634], [-5.032, 2.118, -19.596], [-11.049, 4.682, -19.625], [-1.986, 2.033, -19.536], [-8.025, 2.023, -19.539], [-1.983, 4.758, -19.498], [-6.383, 0.534, -18.094], [-9.743, 0.527, -18.045], [-3.608, 0.602, -18.115], [-0.293, 0.619, -18.041], [-6.575, 3.46, -17.911], [-9.46, 3.455, -17.93], [-0.521, 3.336, -17.869], [-3.493, 3.335, -17.837], [-1.996, 4.947, -16.72], [-8.02, 1.838, -16.717], [-5.166, 2.018, -16.388], [-10.865, 2.07, -16.333], [-2.003, 1.924, -16.392], [-8.026, 4.86, -16.362], [-11.144, 4.747, -16.295], [-4.918, 4.785, -16.341], [-2.006, 1.144, -14.082], [-8.026, 5.756, -14.091], [-5.972, 1.571, -14.032], [-10.089, 1.559, -14.012], [-11.866, 5.494, -14.025], [-4.205, 5.501, -14.047], [-2.01, 2.736, -12.123], [-6.034, 2.906, -12.015], [-10.024, 2.908, -12.005], [-8.03, 4.343, -12.046], [-0.029, 4.195, -11.986], [-3.988, 4.199, -12.002], [-6.023, 1.428, -10.042], [-10.035, 1.426, -10.036], [-2.009, 1.422, -10.045], [-0.012, 5.673, -10.026], [-4.005, 5.67, -10.034], [-8.028, 5.689, -10.013], [-10.039, 2.835, -8.032], [-6.019, 2.833, -8.034], [-2.009, 2.842, -8.038], [-12.044, 4.25, -8.018], [-8.029, 4.244, -8.021], [-4.016, 4.251, -8.021], [-8.029, 0.0, -6.022], [-10.037, 1.422, -6.022], [-4.015, 0.0, -6.022], [-6.022, 1.422, -6.022], [0.0, 0.0, -6.022], [-2.007, 1.422, -6.022], [-10.037, 2.833, -4.015], [-6.022, 2.833, -4.015], [-2.007, 2.833, -4.015], [-8.029, 4.245, -4.015], [-4.015, 4.245, -4.015], [0.0, 4.245, -4.015], [-8.029, 0.0, -2.007], [-10.037, 1.422, -2.007], [-4.015, 0.0, -2.007], [-6.022, 1.422, -2.007], [0.0, 0.0, -2.007], [-2.007, 1.422, -2.007], [-10.037, 2.833, 0.0], [-6.022, 2.833, 0.0], [-2.007, 2.833, 0.0], [-8.029, 4.245, 0.0], [-4.015, 4.245, 0.0], [0.0, 4.245, 0.0], [-8.029, 0.0, 2.007], [-10.037, 1.422, 2.007], [-4.015, 0.0, 2.007], [-6.022, 1.422, 2.007], [0.0, 0.0, 2.007], [-2.007, 1.422, 2.007], [-10.037, 2.833, 4.015], [-6.022, 2.833, 4.015], [-2.007, 2.833, 4.015], [-8.029, 4.245, 4.015], [-4.015, 4.245, 4.015], [0.0, 4.245, 4.015], [-8.029, 0.0, 6.022], [-10.037, 1.422, 6.022], [-4.015, 0.0, 6.022], [-6.022, 1.422, 6.022], [0.0, 0.0, 6.022], [-2.007, 1.422, 6.022], [-4.022, 4.195, 8.004], [-8.022, 4.195, 8.004], [-12.044, 4.293, 8.038], [-1.991, 2.862, 8.009], [-10.053, 2.863, 8.008], [-6.022, 2.758, 8.081], [-3.874, 5.665, 9.922], [-8.172, 5.664, 9.923], [-12.045, 5.716, 10.047], [-6.023, 1.271, 10.072], [-2.0, 1.578, 10.081], [-10.046, 1.577, 10.078], [-12.049, 4.536, 12.259], [-8.815, 4.768, 12.214], [-3.242, 4.77, 12.217], [-6.027, 1.925, 12.488], [-2.841, 1.912, 12.468], [-9.212, 1.915, 12.465], [-6.028, 4.712, 12.69], [-12.052, 2.036, 12.833], [-1.491, 5.858, 13.714], [-10.569, 5.867, 13.711], [-4.349, 3.307, 13.774], [-7.704, 3.307, 13.773], [-4.426, 0.481, 13.889], [-7.63, 0.48, 13.888], [-2.931, 1.818, 15.396], [-9.124, 1.822, 15.396], [-6.029, 1.828, 15.375], [-6.027, 4.747, 15.42], [-12.041, 4.675, 15.457], [-12.042, 1.719, 15.481], [-3.026, 4.726, 15.486], [-9.036, 4.721, 15.477], [-4.512, 3.232, 16.792], [-7.546, 3.237, 16.789], [-1.546, 0.425, 17.04], [-10.498, 0.424, 17.033], [-10.57, 3.258, 16.857], [-1.482, 3.258, 16.836], [-4.553, 0.434, 17.115], [-7.498, 0.432, 17.106], [-9.032, 1.929, 18.506], [-6.036, 1.951, 18.532], [-3.015, 1.935, 18.504], [-12.043, 1.916, 18.485], [-9.025, 4.579, 18.504], [-6.031, 4.562, 18.507], [-3.024, 4.578, 18.504], [-12.047, 4.609, 18.482], [-7.53, 0.418, 19.931], [-4.528, 0.425, 19.923], [-1.501, 0.428, 19.902], [-10.546, 0.421, 19.904], [-7.536, 3.255, 20.224], [-4.525, 3.254, 20.214], [-1.485, 3.253, 20.195], [-10.559, 3.253, 20.197], [-9.052, 1.715, 21.6], [-6.031, 1.735, 21.631], [-3.006, 1.724, 21.59], [-12.04, 1.731, 21.631], [-9.056, 4.786, 21.606], [-6.031, 4.777, 21.626], [-3.002, 4.797, 21.584], [-12.042, 4.777, 21.625], [-7.544, 0.412, 23.312], [-4.522, 0.432, 23.288], [-1.508, 0.434, 23.296], [-10.538, 0.412, 23.33], [-7.578, 3.247, 23.002], [-4.472, 3.27, 22.99], [-1.542, 3.267, 22.991], [-10.516, 3.245, 23.013]]}}], "notes_on_the_results": {"notes": ["the search could add or remove atoms at the chemical potentials given, as if from a reservoir, and the interface energy includes what that gained; had the two crystals been their only source, with pure elements left over or the alloy's proportions shifted, the same cells would give 1.05 J/m², or less if those elements reacted in turn"]}, "run_times": ["structure search with the learned potential PET-MAD, 3 runs (94 to 164 atoms): 470 to 731 s each on 16 vCPUs (AMD EPYC).", "r²SCAN relaxation in our DFT code (164 atoms): 1,115 s on 16 vCPUs (AMD EPYC).", "r²SCAN single point in our DFT code (164 atoms): 295 s on 60 vCPUs (AMD EPYC)."]}